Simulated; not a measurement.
{"formula": "Sr3InP3", "space_group": "Pnma", "property": "phonon spectrum", "method": {"name": "harmonic phonons by finite displacements in r²SCAN+rVV10", "program": "The DFT code for the forces and phonopy 4.13 for the interpolation, with our own scripts for the force constants and sums", "known_error": "In our tests of r²SCAN on insulators without moments, the highest optical frequency at Γ, without any longitudinal shift, was typically 1.3% from the measured one (91 crystals) and the entropy at 298 K 1.2% (62), with nine in ten within about 6 and 4%, but one soft polar mode was 30% too low."}, "notes": ["The force constants are from frozen waves at 8 distinct wavevectors, on a superlattice that is at least 8 Å across.", "The LO–TO splitting is from Born charges and ε∞ found by perturbation theory with r²SCAN.", "The optical frequencies at Γ are without the shift of the longitudinal modes.", "On a superlattice under 10 Å across the displacements may be off by 5% or more, since it has few of the long waves on which they rest.", "The sums over the modes are given whether or not the crystal survives to each temperature, and leave out anharmonicity and thermal expansion.", "An instability between the calculated wavevectors could be missed, as could a weak one to a uniform strain.", "The Debye temperature is that of a Debye spectrum with the same mean frequency, and can lie far from the usual one, which rests on the sound waves.", "The dispersion's lines are in the reciprocal axes of the conventional cell, and run from Γ up to the wave that doubles the primitive cell. A point with * is interpolated, which is least sure for the lowest branches, and can make a real mode imaginary. At ζ = 0 the longitudinal modes have their shift for that direction. On a superlattice under 10 Å across, a low mode with * can be off by half or more, as one was in our test of HfVGe.", "Wavevectors q are in the reciprocal axes of the conventional cell."], "caution": "The crystal's structure or ground state is in some doubt; see the notes after the results.", "structure": {"cell": {"a": 12.818, "b": 4.324, "c": 13.825}, "sites": [["Sr", "4c", 0.0737, 0.25, 0.1045], ["Sr", "4c", 0.2742, 0.25, 0.2935], ["Sr", "4c", 0.3562, 0.25, 0.003], ["In", "4c", 0.0526, 0.25, 0.7018], ["P", "4c", 0.0467, 0.25, 0.3564], ["P", "4c", 0.0952, 0.25, 0.885], ["P", "4c", 0.2416, 0.25, 0.6281]], "relaxed_in": "r²SCAN+rVV10", "starting_structure": "a measured one from the Crystallography Open Database"}, "values": {"has_imaginary_modes": false, "highest_frequency_cm-1": 317, "optical_frequencies_at_gamma_cm-1": [45, 50, 50, 55, 57, 58, 61, 62, 72, 72, 74, 80, 82, 85, 89, 90, 92, 94, 94, 95, 95, 97, 99, 100, 103, 103, 108, 109, 113, 115, 115, 116, 117, 118, 120, 123, 125, 128, 138, 141, 141, 144, 152, 154, 155, 181, 186, 187, 188, 205, 209, 209, 210, 210, 214, 215, 216, 216, 217, 218, 218, 222, 227, 231, 242, 243, 243, 243, 244, 253, 262, 266, 269, 272, 274, 289, 289, 299, 306, 307, 314], "highest_longitudinal_frequency_at_gamma_cm-1": 317, "frequencies_at_zone_boundary_cm-1": {"q = (0, 0, 1/2)": [30, 30, 34, 34, 48, 48, 54, 54, 54, 54, 60, 60, 72, 72, 82, 82, 86, 86, 91, 91, 94, 94, 95, 95, 103, 103, 104, 104, 109, 109, 115, 115, 116, 116, 116, 116, 118, 118, 119, 119, 132, 132, 142, 142, 149, 149, 155, 155, 187, 187, 188, 188, 209, 209, 209, 209, 216, 216, 217, 217, 217, 217, 217, 217, 225, 225, 241, 241, 242, 242, 244, 244, 260, 260, 269, 269, 276, 276, 289, 289, 308, 308, 315, 315], "q = (1/2, 0, 0)": [31, 31, 32, 32, 46, 46, 57, 57, 58, 58, 69, 69, 76, 76, 78, 78, 83, 83, 90, 90, 91, 91, 95, 95, 98, 98, 101, 101, 110, 110, 113, 113, 115, 115, 117, 117, 120, 120, 125, 125, 127, 127, 139, 139, 151, 151, 158, 158, 184, 184, 187, 187, 205, 205, 209, 209, 210, 210, 215, 215, 217, 217, 217, 217, 232, 232, 242, 242, 244, 244, 250, 250, 258, 258, 269, 269, 278, 278, 296, 296, 302, 302, 313, 313], "q = (1/2, 0, 1/2)": [35, 35, 39, 39, 42, 42, 46, 46, 59, 59, 72, 72, 78, 78, 82, 82, 83, 83, 86, 86, 94, 94, 96, 96, 100, 100, 102, 102, 105, 105, 109, 109, 115, 115, 116, 116, 121, 121, 122, 122, 129, 129, 145, 145, 150, 150, 157, 157, 184, 184, 187, 187, 208, 208, 209, 209, 209, 209, 215, 215, 216, 216, 217, 217, 233, 233, 242, 242, 244, 244, 247, 247, 261, 261, 269, 269, 275, 275, 290, 290, 310, 310, 312, 312], "q = (0, 1/2, 0)": [66, 66, 73, 73, 74, 74, 77, 77, 78, 78, 85, 85, 85, 85, 92, 92, 93, 93, 97, 97, 104, 104, 108, 108, 109, 109, 111, 111, 116, 116, 120, 120, 125, 125, 127, 127, 134, 134, 136, 136, 142, 142, 152, 152, 156, 156, 164, 164, 181, 181, 186, 186, 192, 192, 194, 194, 209, 209, 210, 210, 240, 240, 240, 240, 242, 242, 250, 250, 252, 252, 252, 252, 263, 263, 268, 268, 276, 276, 282, 282, 290, 290, 291, 291], "q = (1/2, 1/2, 0)": [66, 66, 66, 66, 78, 78, 78, 78, 84, 84, 84, 84, 88, 88, 88, 88, 96, 96, 96, 96, 104, 104, 104, 104, 110, 110, 110, 110, 117, 117, 117, 117, 126, 126, 126, 126, 131, 131, 131, 131, 150, 150, 150, 150, 161, 161, 161, 161, 183, 183, 183, 183, 193, 193, 193, 193, 210, 210, 210, 210, 241, 241, 241, 241, 246, 246, 246, 246, 252, 252, 252, 252, 266, 266, 266, 266, 279, 279, 279, 279, 290, 290, 290, 290], "q = (1/2, 1/2, 1/2)": [68, 68, 68, 68, 78, 78, 78, 78, 80, 80, 80, 80, 90, 90, 90, 90, 100, 100, 100, 100, 103, 103, 103, 103, 109, 109, 109, 109, 116, 116, 116, 116, 124, 124, 124, 124, 134, 134, 134, 134, 150, 150, 150, 150, 160, 160, 160, 160, 183, 183, 183, 183, 193, 193, 193, 193, 210, 210, 210, 210, 241, 241, 241, 241, 245, 245, 245, 245, 252, 252, 252, 252, 266, 266, 266, 266, 279, 279, 279, 279, 291, 291, 291, 291], "q = (0, 1/2, 1/2)": [68, 68, 70, 70, 76, 76, 77, 77, 80, 80, 81, 81, 85, 85, 89, 89, 98, 98, 101, 101, 101, 101, 106, 106, 108, 108, 112, 112, 115, 115, 120, 120, 126, 126, 128, 128, 131, 131, 139, 139, 140, 140, 154, 154, 155, 155, 162, 162, 182, 182, 184, 184, 192, 192, 194, 194, 209, 209, 210, 210, 240, 240, 240, 240, 243, 243, 247, 247, 251, 251, 255, 255, 265, 265, 267, 267, 276, 276, 282, 282, 290, 290, 291, 291]}, "dispersion_cm-1": {"(ζ, 0, 0)": {"ζ = 0": [0, 0, 0, 45, 50, 52, 55, 57, 58, 61, 62, 72, 72, 74, 80, 82, 85, 89, 90, 92, 94, 95, 95, 95, 97, 99, 100, 103, 103, 109, 109, 113, 115, 115, 116, 117, 118, 120, 123, 125, 128, 141, 141, 141, 144, 153, 154, 155, 181, 186, 187, 188, 205, 209, 209, 210, 210, 215, 215, 216, 216, 217, 218, 218, 227, 231, 242, 243, 243, 243, 244, 253, 254, 262, 266, 272, 273, 289, 289, 299, 299, 307, 309, 314], "ζ = 1/4*": [17, 17, 25, 43, 45, 52, 53, 56, 58, 62, 64, 73, 75, 75, 80, 80, 86, 87, 89, 90, 91, 92, 94, 97, 97, 100, 100, 102, 106, 109, 110, 115, 115, 115, 116, 117, 119, 121, 124, 126, 126, 134, 134, 145, 149, 152, 156, 156, 182, 185, 187, 188, 204, 209, 209, 210, 210, 210, 215, 216, 216, 217, 218, 219, 229, 231, 242, 242, 243, 244, 245, 253, 255, 261, 267, 271, 274, 284, 293, 298, 300, 305, 311, 313], "ζ = 1/2": [31, 31, 32, 32, 46, 46, 57, 57, 58, 58, 69, 69, 76, 76, 78, 78, 83, 83, 90, 90, 91, 91, 95, 95, 98, 98, 101, 101, 110, 110, 113, 113, 115, 115, 117, 117, 120, 120, 125, 125, 127, 127, 139, 139, 151, 151, 158, 158, 184, 184, 187, 187, 205, 205, 209, 209, 210, 210, 215, 215, 217, 217, 217, 217, 232, 232, 242, 242, 244, 244, 250, 250, 258, 258, 269, 269, 278, 278, 296, 296, 302, 302, 313, 313]}, "(0, ζ, 0)": {"ζ = 0": [0, 0, 0, 45, 50, 50, 55, 57, 58, 61, 62, 72, 72, 74, 80, 82, 85, 89, 90, 92, 94, 94, 95, 95, 97, 99, 100, 103, 103, 108, 109, 113, 115, 115, 116, 117, 118, 120, 123, 125, 128, 138, 141, 141, 144, 152, 154, 155, 181, 186, 187, 188, 205, 209, 210, 210, 211, 214, 215, 216, 217, 218, 218, 222, 227, 231, 234, 243, 243, 243, 244, 253, 262, 266, 269, 272, 274, 289, 289, 299, 299, 306, 307, 314], "ζ = 1/4*": [52, 54, 59, 59, 61, 61, 66, 69, 70, 70, 73, 78, 82, 85, 86, 87, 90, 93, 94, 95, 97, 98, 105, 106, 106, 107, 108, 110, 111, 114, 116, 119, 119, 121, 121, 125, 128, 134, 135, 137, 138, 139, 140, 141, 143, 148, 149, 157, 179, 183, 183, 183, 198, 201, 202, 209, 215, 218, 220, 220, 228, 228, 230, 232, 232, 235, 238, 244, 250, 250, 258, 259, 262, 265, 266, 266, 267, 277, 278, 292, 294, 295, 299, 300], "ζ = 1/2": [66, 66, 73, 73, 74, 74, 77, 77, 78, 78, 85, 85, 85, 85, 92, 92, 93, 93, 97, 97, 104, 104, 108, 108, 109, 109, 111, 111, 116, 116, 120, 120, 125, 125, 127, 127, 134, 134, 136, 136, 142, 142, 152, 152, 156, 156, 164, 164, 181, 181, 186, 186, 192, 192, 194, 194, 209, 209, 210, 210, 240, 240, 240, 240, 242, 242, 250, 250, 252, 252, 252, 252, 263, 263, 268, 268, 276, 276, 282, 282, 290, 290, 291, 291]}, "(0, 0, ζ)": {"ζ = 0": [0, 0, 0, 45, 50, 50, 55, 57, 58, 61, 62, 72, 72, 76, 80, 82, 85, 89, 90, 92, 94, 94, 95, 97, 98, 99, 101, 103, 103, 108, 109, 113, 115, 115, 116, 117, 118, 120, 123, 125, 128, 138, 141, 144, 150, 152, 154, 155, 186, 187, 188, 188, 209, 209, 210, 210, 214, 215, 216, 216, 217, 218, 218, 220, 222, 227, 241, 242, 243, 243, 243, 244, 253, 266, 269, 272, 274, 276, 289, 292, 306, 307, 314, 317], "ζ = 1/4*": [16, 18, 25, 41, 48, 51, 51, 56, 57, 59, 65, 66, 70, 76, 79, 83, 84, 86, 89, 90, 94, 95, 96, 97, 101, 101, 103, 103, 107, 108, 110, 114, 115, 115, 116, 117, 117, 120, 123, 123, 127, 138, 141, 144, 148, 152, 153, 156, 186, 187, 188, 188, 209, 209, 209, 210, 215, 215, 216, 216, 217, 217, 218, 219, 223, 227, 241, 242, 242, 242, 243, 244, 255, 265, 267, 272, 275, 276, 288, 291, 307, 308, 314, 317], "ζ = 1/2": [30, 30, 34, 34, 48, 48, 54, 54, 54, 54, 60, 60, 72, 72, 82, 82, 86, 86, 91, 91, 94, 94, 95, 95, 103, 103, 104, 104, 109, 109, 115, 115, 116, 116, 116, 116, 118, 118, 119, 119, 132, 132, 142, 142, 149, 149, 155, 155, 187, 187, 188, 188, 209, 209, 209, 209, 216, 216, 217, 217, 217, 217, 217, 217, 225, 225, 241, 241, 242, 242, 244, 244, 260, 260, 269, 269, 276, 276, 289, 289, 308, 308, 315, 315]}}, "density_of_states": {"bin_width_cm-1": 20, "percent_of_modes": [0, 1, 4, 10, 11, 14, 9, 7, 1, 7, 8, 6, 8, 7, 5, 2]}, "mean_frequency_cm-1": 162, "mean_frequency_by_element_cm-1": {"Sr": 113, "In": 121, "P": 224}, "debye_temperature_of_the_mean_frequency_K": 310, "widest_gap_cm-1": 15, "branch_groups": [{"branches": 48, "range_cm-1": [0, 164], "kinetic_energy_percent": {"Sr": 70, "In": 21}}, {"branches": 36, "range_cm-1": [179, 317], "kinetic_energy_percent": {"P": 87}}], "zero_point_energy_meV_per_atom": 30.1, "vibrational_free_energy_meV_per_atom": {"50 K": 29, "100 K": 25, "200 K": 5, "298 K": -26, "600 K": -165, "1000 K": -409}, "vibrational_entropy_J_per_K_mol_atoms": {"50 K": 4.1, "100 K": 12.4, "200 K": 25.9, "298 K": 35.0, "600 K": 51.9, "1000 K": 64.5}, "isochoric_heat_capacity_J_per_K_mol_atoms": {"50 K": 8.0, "100 K": 16.2, "200 K": 21.9, "298 K": 23.5, "600 K": 24.6, "1000 K": 24.8}, "isochoric_specific_heat_at_298_K_J_per_g_K": 0.349, "mean_on_site_force_constant_N_per_m": {"Sr": 76, "In": 124, "P": 98}, "rms_displacement_along_one_axis_at_298_K_Å": {"Sr": 0.103, "In": 0.093, "P": 0.098}, "rms_displacement_along_one_axis_at_0_K_Å": {"Sr": 0.044, "In": 0.039, "P": 0.053}, "rms_displacement_by_axis_at_298_K_Å": {"Sr": {"a": 0.105, "b": 0.098, "c": 0.106}, "In": {"a": 0.097, "b": 0.09, "c": 0.092}, "P": {"a": 0.099, "b": 0.091, "c": 0.102}}}, "ground_state": {"method": "r²SCAN+rVV10", "program": "dft", "energy_above_hull_meV_per_atom": 0, "magnetic_order": "none"}, "notes_on_the_results": {"notes": ["The zone's boundary is listed only where a wave doubles the cell. The softest mode there has 56% of its kinetic energy on Sr, 25% on In and 19% on P, and moves the atoms mostly along a.", "The remaining notes are on the crystal's structure and ground state.", "Learned potentials relaxed some other structures of this formula and put them higher, and DFT didn't calculate them, so one may still be lower.", "At its size, the gap in r²SCAN+rVV10 is typically 20 to 40% too narrow, by our tests, and can be under half the real one."]}, "run_times": {"this_property": ["r²SCAN+rVV10 single point, 115 runs: from 16 s (28 atoms, 32 k-points) to 81 s (56 atoms, 16 k-points) on 16 vCPUs (AMD EPYC), summing to 86 min.", "r²SCAN DFPT permittivity and Born charges with their ground state (28 atoms, 32 k-points, 108-point k-mesh for the density and further k-points of its own for the field's response): 5.7 min on 16 vCPUs (AMD EPYC).", "phonopy, phonon spectrum and thermal properties from given force constants (28 atoms): 5 s on 4 vCPUs (AMD EPYC).", "phonopy, phonon density of states from given force constants (28 atoms): 3 s on 4 vCPUs (AMD EPYC).", "phonopy, phonon dispersion from given force constants (28 atoms): 2 s on 4 vCPUs (AMD EPYC).", "Together these used 25 vCPU-hours."]}}